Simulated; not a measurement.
{"formula": "CaLu2O4", "space_group": "Fd-3m", "property": "lattice thermal conductivity", "of": {"temperature_K": 600}, "method": {"name": "the phonons' Boltzmann equation with three-phonon, four-phonon and isotope scattering, and wave-like tunnelling between branches, on forces from r²SCAN", "program": "The DFT code, phono3py 4.13 and FourPhonon 1.3, with our own scripts for the force constants", "known_error": "In our test of r²SCAN near 300 K on 44 crystals that are bonded in three dimensions, it lay typically 13% above single crystals' measured values and 50% above polycrystals', and one in ten was off by a factor of 2."}, "notes": ["The crystal is taken as perfectly ordered, and any mixing of its elements on one kind of site, as in a solid solution, would usually lower the conductivity, and greatly if their masses differ widely.", "The conductivity is a mean over directions, for the perfect lattice as it is at 0 K, whether or not that survives to this temperature.", "The force constants were fitted to the forces in 44 randomly displaced supercells, with Born charges found by perturbation theory with r²SCAN.", "The strongest bonds set the cubic forces' share, which says little of a loosely held atom.", "The carriers' medians are weighted by the heat that each mode carries, and that of the free path needn't be the product of the other two. These medians follow whichever modes still carry the heat, so more scattering can raise them.", "Branches are counted from the lowest at each wavevector.", "The phonons' mesh has 729 wavevectors, and a listed mode's share of the heat is that of all its equivalent wavevectors together. The modes nearest Γ also stand for the longer waves that the mesh misses, so their shares, and those of the lowest frequencies, depend on the mesh.", "Tunnelling between branches is in the conductivity, and is left out of the shares of the heat and of the medians.", "The grains' walls are taken to scatter every phonon.", "Wavevectors q are in the reciprocal axes of the conventional cell.", "The remaining notes are on the crystal's structure and ground state.", "The gap in r²SCAN is typically 20 to 30% too narrow, by our tests."], "values": {"conductivity_W_per_m_K": 6.8, "isotopically_pure_conductivity_W_per_m_K": 6.8, "conductivity_in_100_nm_grains_W_per_m_K": 3.9, "frequency_below_which_heat_is_carried_in_100_nm_grains_cm-1": {"50%": 63, "90%": 148}, "percent_of_heat_by_the_lowest_three_branches_in_100_nm_grains": 70, "lattice_thermal_diffusivity_mm2_per_s": 2.6, "isochoric_heat_capacity_MJ_per_m3_K": 2.62, "heat_carriers": {"median_free_path_nm": 73, "median_speed_km_per_s": 2.6, "median_lifetime_ps": 24, "percent_of_heat_capacity_that_carries_half_the_heat": 0.57}, "frequency_below_which_heat_is_carried_cm-1": {"50%": 47, "90%": 102}, "percent_of_heat_by_frequency_cm-1": {"0 to 20": 10, "20 to 40": 37, "40 to 60": 20, "60 to 80": 15, "80 to 100": 7, "100 to 120": 3, "120 to 140": 1, "140 to 160": 0, "160 to 180": 1, "over 180": 4}, "percent_of_heat_by_branch": {"1": 27, "2": 30, "3": 25, "4": 3, "5": 1, "6": 6, "7 to 42": 7}, "modes_that_carry_the_most_heat": [{"branch": 3, "at": "q = (1/9, 1/9, 1/9)", "equivalent_wavevectors": 8, "frequency_cm-1": 38, "speed_km_per_s": 5.4, "lifetime_ps": 61, "percent_of_heat": 11.1}, {"branch": 3, "at": "q = (2/9, 0, 0)", "equivalent_wavevectors": 6, "frequency_cm-1": 39, "speed_km_per_s": 4.9, "lifetime_ps": 48, "percent_of_heat": 5.1}, {"branch": 2, "at": "q = (1/9, 1/9, 1/9)", "equivalent_wavevectors": 8, "frequency_cm-1": 17, "speed_km_per_s": 2.4, "lifetime_ps": 130, "percent_of_heat": 4.9}, {"branch": 1, "at": "q = (1/9, 1/9, 1/9)", "equivalent_wavevectors": 8, "frequency_cm-1": 17, "speed_km_per_s": 2.4, "lifetime_ps": 130, "percent_of_heat": 4.9}, {"branch": 1, "at": "q = (1/3, 1/9, 1/9)", "equivalent_wavevectors": 24, "frequency_cm-1": 35, "speed_km_per_s": 2.9, "lifetime_ps": 34, "percent_of_heat": 3.9}, {"branch": 3, "at": "q = (2/9, 2/9, 0)", "equivalent_wavevectors": 12, "frequency_cm-1": 58, "speed_km_per_s": 4.6, "lifetime_ps": 24, "percent_of_heat": 3.7}, {"branch": 3, "at": "q = (1/3, 1/9, 1/9)", "equivalent_wavevectors": 24, "frequency_cm-1": 66, "speed_km_per_s": 4.2, "lifetime_ps": 14, "percent_of_heat": 3.3}, {"branch": 2, "at": "q = (1/3, 1/9, 1/9)", "equivalent_wavevectors": 24, "frequency_cm-1": 36, "speed_km_per_s": 2.6, "lifetime_ps": 38, "percent_of_heat": 3.3}], "heat_capacity_weighted_anharmonic_linewidth_percent_of_frequency": 3.8, "cubic_forces_at_classical_thermal_displacements_percent_of_harmonic": 22, "four_phonon_percent_of_heat_carrying_phonons_scattering": 7, "tunnelling_percent_of_conductivity": 8}, "structure": {"origin_choice": 2, "cell": {"a": 9.426}, "sites": [["Ca", "8a", 0.125, 0.125, 0.125], ["Lu", "16d", 0.5, 0.5, 0.5], ["O", "32e", 0.2638, 0.2638, 0.2638]], "relaxed_in": "r²SCAN", "starting_structure": "a calculated one from the Open Quantum Materials Database"}, "ground_state": {"method": "r²SCAN", "program": "dft", "energy_above_hull_meV_per_atom": 36, "magnetic_order": "none"}, "notes_on_the_results": {"notes": ["The conductivity would be 7% higher without four-phonon scattering, and unchanged in the relaxation-time approximation.", "Our own correction for the longest sound waves, which phono3py's mesh samples poorly, gives 14% of the conductivity.", "Tunnelling isn't calculated again for the mean values without four-phonon scattering, with one isotope of each element and in grains, but is held at 0.52 W/(m K).", "By the fitted force constants, the lowest optical mode at Γ is 73 cm⁻¹, with 96% of its kinetic energy on Lu; and the lowest mode of the waves that double the cell, at L, is 56 cm⁻¹, moving the atoms mostly across the wavevector, with 86% of its kinetic energy on Lu and 11% on O.", "A separate calculation of its harmonic spectrum, by frozen waves, found no imaginary mode at its own wavevectors."]}, "run_times": {"this_property": ["Drawing of randomly displaced supercells: 1 s on 4 vCPUs (Intel Xeon).", "r²SCAN single point, 16 runs: from 20 s (42 atoms, 4 k-points) to 31 s (56 atoms, 4 k-points) on 4 vCPUs (AMD EPYC), summing to 7.0 min.", "r²SCAN single point, 32 runs: from 10 s (70 atoms, 4 k-points) to 40 s (70 atoms, 12 k-points) on 16 vCPUs, summing to 10 min.", "r²SCAN DFPT permittivity and Born charges with their ground state (14 atoms, 4×4×4 k-mesh, further k-points of its own for the field's response): 11 s on 16 vCPUs (AMD EPYC).", "phono3py and FourPhonon, phonon Boltzmann transport with three-phonon scattering and randomly sampled four-phonon processes, after a fit of force constants to given forces (14 atoms, 729 three-phonon q-points): 99 s on 16 vCPUs (AMD EPYC).", "Together these used 3.6 vCPU-hours."]}}